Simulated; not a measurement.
{"formula": "Ca2BrCl3", "space_group": "R-3m", "property": "electric field gradients and quadrupole couplings", "method": {"name": "r²SCAN+rVV10", "program": "dft", "known_error": "In our tests on 74 crystals, 83 quadrupole couplings of various elements lay typically 10% from the measured ones, and within 25% four times in five, though small ones can be far off."}, "notes": ["The gradients are for atoms at rest. Vzz is the tensor's principal value of largest size. A coupling is the size of eQVzz/h, for the isotope's tabulated quadrupole moment Q (Stone, IAEA, INDC(NDS)-0833, 2021). A site's number counts its element's sites in the structure's order.", "The remaining notes are on the crystal's structure and ground state.", "The gap of a halide in r²SCAN+rVV10 is typically 25 to 35% too narrow, by our tests."], "structure": {"cell": {"a": 8.262, "c": 17.484}, "sites": [["Ca", "3a", 0, 0, 0], ["Ca", "9e", 0.5, 0, 0], ["Br", "6c", 0, 0, 0.2406], ["Cl", "18h", 0.1652, 0.8348, 0.5888]], "relaxed_in": "r²SCAN+rVV10", "starting_structure": "a calculated one from the Alexandria database"}, "values": {"sites": {"Ca1": {"Vzz_1e21_V_per_m2": 1.75, "asymmetry": 0.0, "isotope": "43Ca", "quadrupole_coupling_size_MHz": 1.73, "highest_NQR_line_MHz": 0.37}, "Ca2": {"Vzz_1e21_V_per_m2": 1.24, "asymmetry": 0.66, "isotope": "43Ca", "quadrupole_coupling_size_MHz": 1.22, "highest_NQR_line_MHz": 0.249}, "Br": {"Vzz_1e21_V_per_m2": -1.13, "asymmetry": 0.0, "isotope": "79Br", "quadrupole_coupling_size_MHz": 8.45, "highest_NQR_line_MHz": 4.22}, "Cl": {"Vzz_1e21_V_per_m2": -1.99, "asymmetry": 0.24, "Vzz_axis": "along c", "isotope": "35Cl", "quadrupole_coupling_size_MHz": 3.93, "highest_NQR_line_MHz": 1.98}}}, "ground_state": {"method": "r²SCAN+rVV10", "program": "dft", "energy_above_hull_meV_per_atom": 24, "magnetic_order": "none"}, "notes_on_the_results": {"notes": ["By Löwdin's projections, Cl's p orbital along the axis of Vzz holds 1.86 electrons, and the two across it 1.84 each on average. These counts move charge from anions to cations, so they compare only between sites with like neighbours, and to about 0.03 electron. In our tests an imbalance of under 0.2 electron followed the gradient poorly."]}, "run_times": {"this_property": ["r²SCAN+rVV10 single point with electric field gradients (12 atoms, 5×5×5 k-mesh): 32 s on 4 vCPUs (Intel Xeon).", "r²SCAN+rVV10 single point (12 atoms, 5×5×5 k-mesh): 41 s on 4 vCPUs (Intel Xeon).", "Together these used 4.9 vCPU-minutes."]}}